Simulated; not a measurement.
{"formula": "Li4Nb3V3Sb2O16", "space_group": "Cm", "property": "relaxed structure and formation energy", "method": {"name": "r²SCAN+U (U = 1 eV on V)", "program": "dft", "known_error": "On oxides and halides with a U in our tests, it missed measured formation enthalpies by 0.03 eV per atom and volumes by 1% on average."}, "notes": ["DFT took every step of the relaxation. No distortion of lower symmetry was looked for, except any that an order of spins or orbitals brings, so the crystal may be unstable against one.", "The values with spin–orbit coupling rest on a further run, with no atom moved and the spins started along c. All the others leave it out.", "The hull is built from a list of measured and predicted phases of these elements, in the same method. Most of those were relaxed by a learned potential and then loosely by DFT, which in a few left the potential's cell as it was.", "The energies of the metals with a U, and of O₂, F₂ and Cl₂, each have a shift that is fitted to measured formation enthalpies.", "A label such as Li1 counts that element's sites, in the structure's order.", "In our tests on oxides, the gap in r²SCAN with a U missed measured ones by 0.5 eV on average, and was about as often too wide as too narrow.", "r²SCAN+U can choose the wrong magnetic order, or give one to a crystal that really has none."], "caution": "Some of these results are doubtful; see the notes after them.", "values": {"formation_energy_eV_per_atom": -2.4, "energy_above_hull_meV_per_atom": 134, "band_gap_eV": 0.89, "gap_is_direct": false, "least_direct_gap_eV": 0.98, "density_g_per_cm3": 4.78, "volume_Å3_per_atom": 11.9, "magnetic_order": "ferrimagnetic", "kind_of_order_is_decided_in_this_method": false, "net_moment_μB_per_formula_unit": 2.0, "formation_energy_with_spin_orbit_eV_per_atom": -2.397, "band_gap_with_spin_orbit_eV": 0.89, "dimensions_of_bonding": 3, "is_polar": true, "nearest_neighbours_Å": {"Nb–O": 1.87, "V–O": 1.92, "Li–O": 1.93, "Sb–O": 2.03}, "neighbours": {"Li1, Li2 and Li3": "4 O at 1.93 to 2.19 Å [LiO₄, with angles of 87 to 129°]", "Li4": "4 O (3 at 1.97 and 1 at 2.25 Å) [LiO₄ tetrahedron, uneven bonds, angles 105 to 116°]", "Nb1": "6 O at 1.90 to 2.16 Å [NbO₆ octahedron, uneven bonds, angles 81 to 98°]", "Nb2": "6 O at 1.87 to 2.17 Å [NbO₆ octahedron, uneven bonds, angles 80 to 98°]", "V1": "6 O at 2.09 to 2.14 Å [VO₆ octahedron, angles 82 to 95°]", "V2": "6 O at 1.92 to 2.10 Å [VO₆ octahedron, angles 82 to 97°]", "Sb1 and Sb2": "6 O (3 at 2.03 to 2.12 and 3 at 2.66 to 2.77 Å) [SbO₃ trigonal pyramid]", "O1": "1 Li at 1.94 Å, 1 V at 2.09 Å and 2 Nb at 2.09 Å", "O2": "1 Li at 1.93 Å, 1 Nb at 1.98 Å and 2 V at 2.09 Å", "O3": "1 Li at 2.06 Å, 1 Sb at 2.12 Å and 2 Nb at 2.13 Å", "O4": "1 Nb at 1.99 Å, 2 V at 2.10 Å and 1 Li at 2.19 Å", "O5": "2 V at 1.92 Å, 1 Li at 1.97 Å and 1 Sb at 2.66 Å", "O6": "1 Li at 1.94 Å, 2 Nb at 2.02 Å and 1 Sb at 2.73 Å", "O7": "2 Nb at 2.06 Å, 1 V at 2.14 Å and 1 Li at 2.25 Å", "O8": "1 Li at 2.03 Å, 1 Sb at 2.04 Å and 2 V at 2.07 Å", "O9 and O12": "1 V at 2.03 to 2.10 Å, 1 Li at 2.02 to 2.04 Å, 1 Sb at 2.03 to 2.07 Å and 1 Nb at 2.16 to 2.17 Å", "O10 and O11": "1 Nb at 1.87 to 1.90 Å, 1 Li at 1.96 to 1.97 Å, 1 V at 2.02 to 2.12 Å and 1 Sb at 2.71 to 2.77 Å"}, "shortest_distances_of_other_pairs_Å": {"Nb–Nb": 2.8, "Nb–V": 2.81, "V–V": 2.89, "Li–V": 2.91, "Li–Nb": 3.1, "Li–Sb": 3.41, "Nb–Sb": 3.58, "Li–Li": 3.59, "V–Sb": 3.59}, "lowest_mixture_of_other_formulas": [{"formula": "NbVO4", "space_group": "C2/m", "share_of_atoms": 0.357, "formation_energy_eV_per_atom": -2.834, "structure_is_from": "OQMD"}, {"formula": "Li3VO4", "space_group": "Pmn2_1", "share_of_atoms": 0.254, "formation_energy_eV_per_atom": -2.5, "structure_is_from": "the Materials Project"}, {"formula": "LiNbO3", "space_group": "R3c", "share_of_atoms": 0.238, "formation_energy_eV_per_atom": -2.885, "structure_is_from": "the Materials Project"}, {"formula": "VSbO4", "space_group": "I4_1md", "share_of_atoms": 0.095, "formation_energy_eV_per_atom": -2.094, "structure_is_from": "the Materials Project"}, {"formula": "Sb", "share_of_atoms": 0.056}], "energy_above_that_mixture_meV_per_atom": 134, "lower_form_from_a_second_start": {"space_group": "Cm", "cell": {"a": 10.687, "b": 6.029, "c": 10.568, "beta": 91.02}, "sites": [["Li", "2a", 0, 0, 0], ["Li", "2a", 0.0021, 0, 0.5187], ["Li", "2a", 0.3326, 0, 0.1214], ["Li", "2a", 0.6622, 0, 0.6139], ["Nb", "2a", 0.1742, 0, 0.7729], ["Nb", "4b", 0.0907, 0.2504, 0.2866], ["V", "2a", 0.8384, 0, 0.3012], ["V", "4b", 0.4153, 0.235, 0.7861], ["Sb", "2a", 0.3582, 0, 0.5067], ["Sb", "2a", 0.6769, 0, 0.977], ["O", "2a", 0.0039, 0, 0.1867], ["O", "2a", 0.0028, 0, 0.6965], ["O", "2a", 0.1386, 0, 0.397], ["O", "2a", 0.3229, 0, 0.8928], ["O", "2a", 0.4812, 0, 0.6576], ["O", "2a", 0.507, 0, 0.1933], ["O", "2a", 0.6632, 0, 0.3949], ["O", "2a", 0.8447, 0, 0.8911], ["O", "4b", 0.0835, 0.2429, 0.8945], ["O", "4b", 0.2407, 0.246, 0.2004], ["O", "4b", 0.2448, 0.2336, 0.6795], ["O", "4b", 0.4388, 0.2573, 0.412]]}}, "structure": {"cell": {"a": 10.395, "b": 6.008, "c": 10.673, "beta": 90.88}, "sites": [["Li", "2a", 0, 0, 0], ["Li", "2a", 0.0014, 0, 0.498], ["Li", "2a", 0.3343, 0, 0.0902], ["Li", "2a", 0.6634, 0, 0.606], ["Nb", "2a", 0.1767, 0, 0.7658], ["Nb", "4b", 0.0974, 0.2666, 0.2692], ["V", "2a", 0.8311, 0, 0.2794], ["V", "4b", 0.4189, 0.2407, 0.7766], ["Sb", "2a", 0.3451, 0, 0.4759], ["Sb", "2a", 0.6733, 0, 0.9706], ["O", "2a", 0.0036, 0, 0.1814], ["O", "2a", 0.0069, 0, 0.6787], ["O", "2a", 0.1618, 0, 0.3866], ["O", "2a", 0.3257, 0, 0.8852], ["O", "2a", 0.4918, 0, 0.6827], ["O", "2a", 0.5059, 0, 0.1655], ["O", "2a", 0.6658, 0, 0.3957], ["O", "2a", 0.8454, 0, 0.8808], ["O", "4b", 0.0799, 0.233, 0.886], ["O", "4b", 0.2434, 0.2459, 0.1705], ["O", "4b", 0.2523, 0.239, 0.6772], ["O", "4b", 0.4292, 0.2573, 0.3859]], "relaxed_in": "r²SCAN+U (U = 1 eV on V)", "before_relaxation": {"source": "a calculated one from the Materials Project", "space_group": "Cm", "cell": {"a": 10.626, "b": 6.115, "c": 10.629, "beta": 90.48}, "sites": [["Li", "2a", 0, 0, 0], ["Li", "2a", 0.0015, 0, 0.4982], ["Li", "2a", 0.3372, 0, 0.0904], ["Li", "2a", 0.6647, 0, 0.5998], ["Nb", "2a", 0.1789, 0, 0.7658], ["Nb", "4b", 0.097, 0.2631, 0.2709], ["V", "2a", 0.8339, 0, 0.2814], ["V", "4b", 0.4208, 0.2428, 0.7769], ["Sb", "2a", 0.3449, 0, 0.4816], ["Sb", "2a", 0.6736, 0, 0.9755], ["O", "2a", 0.0057, 0, 0.1813], ["O", "2a", 0.009, 0, 0.6798], ["O", "2a", 0.1592, 0, 0.3896], ["O", "2a", 0.3275, 0, 0.8848], ["O", "2a", 0.4903, 0, 0.6767], ["O", "2a", 0.5127, 0, 0.1594], ["O", "2a", 0.6661, 0, 0.3965], ["O", "2a", 0.847, 0, 0.8802], ["O", "4b", 0.0811, 0.2339, 0.8877], ["O", "4b", 0.2437, 0.2497, 0.1696], ["O", "4b", 0.2538, 0.2348, 0.6721], ["O", "4b", 0.4307, 0.2556, 0.3886]]}}, "notes_on_the_results": {"notes": ["A second start reached a lower form with another magnetic state, so the kind of order isn't decided.", "Started from a learned potential's guess instead, DFT relaxes the crystal into another form, with space group Cm and 12.16 Å³ per atom, which is 9 meV per atom lower, and which the energy above the hull doesn't count. That form is antiferromagnetic, with moments of up to 2.13 μB within atomic spheres.", "Neighbours in that form: Li1 has 4 O (1 at 1.97, 1 at 2.00 and 2 at 2.05 Å) [LiO₄, with angles of 91, 93, 123 and 125°]. Li2 has 4 O (1 at 1.88 and 3 at 1.96 Å) [LiO₄, with angles of 83, 97, 125 and 132°]. Li3 has 4 O (2 at 1.97, 1 at 2.00 and 1 at 2.42 Å) [LiO₄, with angles of 98, 108 and 114°]. Li4 has 4 O (2 at 1.95, 1 at 2.00 and 1 at 2.31 Å) [LiO₄ tetrahedron, uneven bonds]. Nb1 and Nb2 have 6 O at 1.86 to 2.19 Å [NbO₆ octahedron, uneven bonds, angles 79 to 99°]. V1 has 6 O (3 at 2.13, 2 at 2.15 and 1 at 2.16 Å) [VO₆ octahedron, angles 79 to 100°]. V2 has 6 O at 2.07 to 2.13 Å [VO₆ octahedron, angles 79 to 99°]. Sb1 has 6 O (3 at 2.04 to 2.05 and 3 at 2.60 to 2.62 Å) [SbO₃ trigonal pyramid]. Sb2 has 6 O (3 at 2.02 to 2.03 and 3 at 2.89 to 2.95 Å) [SbO₃ trigonal pyramid; 4 more O at 3.52 to 3.61 Å]. O1 has 1 Li at 1.97 Å, 2 Nb at 2.05 Å and 1 V at 2.16 Å. O2 has 1 Li at 1.88 Å, 1 Nb at 1.99 Å and 2 V at 2.09 Å. O3 has 1 Li at 1.96 Å, 2 Nb at 1.97 Å and 1 Sb at 2.60 Å. O4 has 1 Nb at 2.02 Å, 2 V at 2.07 Å and 1 Li at 2.42 Å. O5 and O8 have 1 Li at 2.00 Å, 1 Sb at 2.02 to 2.05 Å and 2 V at 2.09 Å. O6 has 1 Li at 2.00 Å and 2 Nb at 2.00 Å. O7 has 2 Nb at 2.04 Å, 1 V at 2.13 Å and 1 Li at 2.31 Å. O9 and O12 have 1 Sb at 2.03 to 2.04 Å, 1 Li at 1.96 to 2.05 Å, 1 V at 2.12 to 2.15 Å and 1 Nb at 2.11 to 2.19 Å. O10 and O11 have 1 Nb at 1.86 to 1.88 Å, 1 Li at 1.95 to 1.97 Å, 1 V at 2.13 Å and 1 Sb at 2.62 to 2.89 Å. The shortest V–V distance is 2.83 Å, Li–V 2.86 Å, Nb–V 2.94 Å, Nb–Nb 3.01 Å, Li–Nb 3.04 Å, V–Sb 3.32 Å, Li–Sb 3.39 Å, Nb–Sb 3.46 Å and Li–Li 3.60 Å.", "The other values and the later notes are of the crystal, and not of that form.", "The formation energy is relative to bcc Li, bcc Nb, V's fitted energy, rhombohedral Sb and O₂'s fitted energy.", "No other structure of this formula was found to lie lower.", "The magnetic order is undecided, since most of the net moment is that of V spins, alone or in chains or layers, on which the other spins' couplings largely cancel, and no order was obtained that differs only in that these alternate.", "Occupations of the d shells' natural orbitals, out of 1 for each spin, with U = 1 eV on V: V1, majority 0.92, 0.89, 0.86, 0.19, 0.18 and minority 0.16, 0.15, 0.06, 0.05 × 2; V2, majority 0.98, 0.96, 0.28, 0.22, 0.16 and minority 0.23, 0.20, 0.11, 0.08, 0.07.", "The electrons with a U may settle in several states, and this is the lowest that a search found in this cell.", "The band gap runs from the top of the valence bands at the zone-boundary point k = (0.5, 0.5, 0) in the minority spin to the bottom of the conduction bands at the zone-boundary point k = (1, 0, 0) in the other. The least direct gap within one spin lies at the zone-boundary point k = (1, 0, −0.5). Here k is in the reciprocal axes of the conventional cell."]}, "run_times": {"relaxation_and_ground_state": ["The learned potential PET-OMat, first guess at the structure, which DFT may not use (28 atoms): 11 s on 4 vCPUs (AMD EPYC).", "r²SCAN+U single point, 54 runs: from 19 s (28 atoms, 64 k-points, light settings) to 17 min (56 atoms, 64 k-points, spin-polarised) on 16 vCPUs, summing to 2.3 h.", "r²SCAN+U search for the lowest filling of the orbitals, 3 runs (28 atoms, spin-polarised, light settings): from 38 s (12 k-points) to 3.8 min (9 k-points) on 4 vCPUs (AMD EPYC), summing to 7.2 min.", "r²SCAN+U search for the lowest filling of the orbitals (56 atoms, 4 k-points, spin-polarised, light settings): 37 s on 16 vCPUs (Intel Xeon).", "r²SCAN+U relaxation, 7 runs (spin-polarised): from 1.8 min (28 atoms, 30 k-points, 8 steps) to 36 min (56 atoms, 45 k-points, 8 steps) on 16 vCPUs (AMD EPYC), summing to 2.0 h.", "r²SCAN+U single point with band energies, 3 runs (28 atoms, 108 k-points, spin-polarised): from 2.2 min (bands at 97 k-points) to 3.2 min (bands at 15 k-points) on 16 vCPUs (AMD EPYC), summing to 8.2 min.", "r²SCAN+U+SOC single point with band energies (28 atoms, 32 k-points, bands at 19 k-points): 11 min on 16 vCPUs (AMD EPYC).", "Together these used 75 vCPU-hours."]}}